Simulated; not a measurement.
{"formula": "Nb4C2SbAs", "space_group": "P-6m2", "property": "orbital make-up of the electronic states", "method": {"name": "r²SCAN, with Löwdin's projections of the states", "program": "our DFT code", "known_error": "In our tests on 61 crystals, our DFT code and VASP agreed within 0.05 eV on a centre and 1 point on a share nine times in ten, but another choice of orbitals often changes a share by 10 to 60% of itself, and typically moves a centre by 0.1 eV, or by 0.3 for an early metal's d and 0.7 for a metal's p."}, "notes": ["Our DFT code projects the states on free atoms' orbitals, made orthogonal by Löwdin's method, and our own script averages over energy, so counts and shares are approximate.", "A shell's centre is the mean energy of the middle 80% of its filled states, over all its element's atoms, and its marks are the means around their 10% and 90% points. Its count includes its share of the bonds, so a formally empty shell has one too.", "Energies are from the Fermi level, and states are counted down to −17 eV. A shell may have gaps between its marks, so its centre is a mean and needn't be a level. Weight in a distant band can pull a mark far out, and the centre too.", "Densities of states are of both spins, and are converged to about 5%, except beside narrow peaks and in dips. Those at the Fermi level are averaged over about 0.1 eV, so beside a steep edge they take in its tail.", "The rest of the states lies in shells that aren't named, such as most elements' outer s, or in no orbital, as between the atoms. Most metals' empty p shells aren't projected on, so their neighbours' counts and shares take in part of that weight.", "These states are calculated without spin–orbit coupling, which would split Sb 5p."], "values": {"filled_shells": {"Nb 4d": {"electrons_per_atom": 4.1, "centre_eV": -3.58, "lower_mark_eV": null, "upper_mark_eV": -0.8}, "C 2p": {"electrons_per_atom": 3.2, "centre_eV": -4.66, "lower_mark_eV": -6.1, "upper_mark_eV": -3.0}, "Sb 5s": {"electrons_per_atom": 1.5, "centre_eV": -10.3, "lower_mark_eV": -12.2, "upper_mark_eV": -6.0}, "Sb 5p": {"electrons_per_atom": 3.4, "centre_eV": -3.95, "lower_mark_eV": -7.1, "upper_mark_eV": -1.1}, "As 4s": {"electrons_per_atom": 1.5, "centre_eV": -11.95, "lower_mark_eV": -13.1, "upper_mark_eV": -8.9}, "As 4p": {"electrons_per_atom": 3.6, "centre_eV": -4.02, "lower_mark_eV": -6.3, "upper_mark_eV": -1.7}}, "states_at_the_fermi_level_per_eV_per_atom": 0.46, "mean_states_per_eV_per_atom_in_ranges_from_the_fermi_level": {"−1.5 to 0 eV": 0.37, "−0.3 to 0 eV": 0.33, "0 to 0.3 eV": 0.48, "0 to 1.5 eV": 0.57}, "shares_at_the_fermi_level_percent": {"Nb 4d": 82, "Sb 5p": 7, "C 2p": 4, "As 4p": 3, "Sb 5s": 1, "the rest": 3}, "states_at_the_fermi_level_per_eV_per_atom_of_its_element": {"Nb 4d": 0.76, "C 2p": 0.079, "Sb 5s": 0.022, "Sb 5p": 0.25, "As 4s": 0.014, "As 4p": 0.11}}, "structure": {"cell": {"a": 3.352, "c": 12.457}, "sites": [["Nb", "2g", 0, 0, 0.3527], ["Nb", "2h", "1/3", "2/3", 0.1742], ["C", "2i", "2/3", "1/3", 0.2606], ["Sb", "1a", 0, 0, 0], ["As", "1d", "1/3", "2/3", 0.5]], "relaxed_in": "r²SCAN", "starting_structure": "a calculated one from the Open Quantum Materials Database"}, "ground_state": {"method": "r²SCAN", "program": "our DFT code", "energy_above_hull_meV_per_atom": 35, "magnetic_order": "none"}, "notes_on_the_results": {"notes": ["Part of Nb 4d lies far down, among the s bands, which pull its lower mark down to −8.6 eV, so that isn't given as a value.", "Within 1.5 eV of the Fermi level the density of states, per eV and atom and averaged over about 0.1 eV, is highest (0.92) at the upper end of that range. Within 1.5 eV of the Fermi level it is lowest (0.26) at −0.25 eV."]}, "run_times": {"this_property": ["Our DFT code, r²SCAN single point with density of states (8 atoms, 432 k-points, 3,174-point k-mesh for the density of states): 54 s on 4 vCPUs (AMD EPYC)."]}}